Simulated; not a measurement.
{"title": "Selective deposition: MoO₂Cl₂ [dichlorodioxomolybdenum] on a layer of the inhibitor pyridine on amorphous Al₂O₃ with 7.2 OH per nm²", "layer": {"each_molecule_binds_by": "pyridine → pyridine*", "molecules_in_the_full_cell": 1, "molecules_per_nm2": 0.9, "note": "The layer is taken as given here, whether or not it would form and last at a process's temperature."}, "notation": "A star marks what is bound to the surface, and an inhibitor's group is written as its formula in square brackets.", "series": [{"series": "Selective deposition: MoO₂Cl₂ [dichlorodioxomolybdenum] on a layer of pyridine on each surface", "what_changes": "the surface"}, {"series": "Selective deposition: each precursor on a layer of pyridine on amorphous Al₂O₃ with 7.2 OH per nm²", "what_changes": "the precursor"}, {"series": "Selective deposition: MoO₂Cl₂ [dichlorodioxomolybdenum] on a layer of each inhibitor on amorphous Al₂O₃ with 7.2 OH per nm²", "what_changes": "the inhibitor"}], "method": {"slab": "The slab was cut from a glass that the learned potential PET-MAD-S 1.6 quenched from the melt, and that r²SCAN+rVV10 relaxed to zero stress. Its lower part is held, and carries three split water molecules. That potential placed the water, and annealed the slab, and r²SCAN+rVV10 then chose among several forms. Learned potentials proposed the layer's packing. For this record DFT relaxed all but the 52 held atoms of the slab's 122 (Al₃₆C₅H₁₉NO₆₁), in a periodic cell of 10.36 by 10.70 Å at 90° (1.11 nm²) that is 27.5 Å high.", "dft": "Plane-wave PAW DFT, with a cutoff of 540 eV (around which the plane waves fade out), the Γ point alone, Gaussian smearing of 0.01 eV and a dipole correction. Each gas is one molecule in a box, at the same cutoff. Structures were converged on r²SCAN+rVV10's own forces, to 0.05 eV/Å, or at worst 0.1, unless a doubt says otherwise, by our optimiser, in which a learned potential only chooses the next point. Each energy is then a single point with a search for lower electronic states, magnetic ones included. The values in HSE06-D3(BJ), optB88-vdW, rev-vdW-DF2 and ωB97M-V are such single points on r²SCAN+rVV10's structures, and not those methods' own minima or saddles.", "search": "The structures were proposed by the potential PET-MAD (PET-MAD-S 1.6, learned from r²SCAN without spin), with D3(BJ) added. For binding, the whole precursor was dropped on the layer from up to 32 starts, and the lowest were briefly annealed with the layer. A reaction's own start counts as bound too, unless the potential's way in to it has a hump that would hinder it. A lower start behind such a hump is noted, or listed as a reaction if it binds by over 1.8 eV. Each search's energies count from the lowest, in DFT, of a few forms of the layer alone, among them any lower one that it had itself made. These reactions were searched, unless a note says otherwise: up to three sorts with the face itself, at the roomiest places that the layer leaves, and the likeliest of a few sorts of attack on the inhibitor. For each, the precursor was lowered into the layer from up to 32 starts, held with its bonds half made, and annealed. The lowest structures were climbed to saddles, or scanned along those bonds. Where the top was low, the precursor was also drawn back out by stages, to look for a higher point on its way in. DFT then converged the best path's top and its products, but didn't follow the path between them. A saddle has a negative curvature in DFT along the reacting bonds, and may have soft unstable motions besides. Where none was reached, the top is a structure that springs held, without the springs' energy, which can lie above or below the true saddle. Where the way in has a top too, the values are for the one whose free energy at 500 K is estimated to be higher, and each rate takes whichever is higher by its own method and temperature. A second learned potential also annealed some of the best structures, and its structure is used where DFT found that clearly lower. A lower pose or path, or another reaction altogether, may exist.", "states": "All of these are r²SCAN+rVV10's, unless a key names another method. An atom's number is its place in the cell, and a bonded neighbour is any atom within about 1.3 times the sum of the covalent radii, which at a saddle can be a mere contact. Energies count from the surface before the step, with any arriving gas far away. A slab's gap and edges are those of the whole thin slab at its k-points, surface states and underside included, so they aren't the material's own. The dipole is the whole cell's, and is positive where its positive end is on top. The room above a site is the mean distance to the inhibitors' nearest heavy atom from points 1.5, 3 and 4.5 Å above it, each counted up to 6 Å. Positions are those of the precursor and the atoms that hold it, with the vacuum along +z.", "rates": "Rates are by transition-state theory, from each named method's energies on r²SCAN+rVV10's structures, with a value for each temperature. The spread is the range of the methods' logarithms. rev-vdW-DF2 and optB88-vdW are close kin, so their agreement shows little. Gases are ideal, with their translation, rigid rotation, symmetry number and spin. Estimated vibrations come from a rule of ours, which turns a gas's rigid motions into soft vibrations and is fitted to calculated ones, so their prefactors are only typical ones. On 919 calculated states, most of them outside that fit, it misses the free energy's thermal part by 12% on average (about 13-fold in a rate at 280 °C), and by far more with bulky ligands, so it's shifted to match a like calculated state where there is one. Every site is taken to cover 0.2 nm², to match the calculated one, to ignore its neighbours and to trap each molecule that strikes it while it's empty. Desorption follows from that by detailed balance. “At once” marks a constant over kT/h, about 10¹³ s⁻¹, where this theory fails and no spread is given. A reaction's rate is how fast an unreacted site is converted for good, if that were its only reaction. A product can fall back until its by-product leaves, or until a further step uses it up, which is assumed to take a second. Only the time that a site spends unreacted is counted, so a rate can exceed that step's. The rate includes the wait for a molecule, so it can't exceed the collisions, and methods that all reach that limit may still differ on the barrier. Tunnelling, other conformers and a weakly bound molecule's free gliding are left out, so the spread isn't the whole error. These are single steps on an ideal face, and not rates of growth."}, "known_errors": ["This method's transition states missed our check against measurements: r²SCAN+rVV10 put 18 of 19, mostly of small molecules on silicon and metals, lower against the gas than experiments do, and was off by 0.38 eV on average (76% of their mean size, or 3.7 decades in a rate at 250 °C), and rev-vdW-DF2 by 0.30 eV (59%). A second check judged r²SCAN+rVV10's mean errors by pass marks that we fixed beforehand. Its measurements are mostly of small molecules, and its desorptions mostly of weakly bound ones, near 200 K. The 55 free-energy barriers to desorption from metals were 22% off, mostly too high, which passes, but is no better than guessing one value for all (rev-vdW-DF2 was 30% off, mostly too low, and misses). Without Au and Ag r²SCAN+rVV10's error is 32%, which would miss. The 31 on bare oxides and graphite were 18% off, which passes (rev-vdW-DF2 was 29% off, and misses). The 20 prefactors of desorption were 1.5 decades off, mostly too high, which only just passes, but is no better than guessing one value for all. The 16 free-energy barriers to a first reaction on metals were 26% off, mostly too low, which misses (rev-vdW-DF2 was 26% off, mostly too low, and misses). The 14 free-energy barriers to a layer's decomposition on metals were 51% off, mostly too high, which misses, and is no better than guessing one value for all (rev-vdW-DF2 was 50% off, and misses). The worst was four times too high, in a perfect layer that left its fragments no free site, and 3 more layers gave no value. The 10 chances that a precursor reacts at a collision were 4.2 decades off, too high in 8, which misses, and is no better than guessing one value for all (rev-vdW-DF2 was 4.0 decades off, too high in 8, and misses). About half of those references are our estimates from the dose that saturates a face, whereas the calculation is for its best site. The 12 chances that H₂ or CH₄ reacts at a collision with a metal were 1.6 decades off, too high in 12, which passes (rev-vdW-DF2 was 1.0 decades off, too high in 10, and passes). The 43 full layers' densities were 27% off, which misses. On metals the outcome was right for 42 of 43 molecules that react on heating, and 18 of 27 that leave whole, which misses. Another 5 of its slowest cases hadn't ended. No rate was checked for a precursor of Mo, Ru or Hf, on a native oxide, or for any precursor on a layer.", "The layer is one packing in a small periodic cell, on an ideal slab, and a missing molecule repeats in every cell. A real layer has a range of gaps, and boundaries and dirt, and can spread aside to make room. A co-reactant can also change it, as by hydrolysing a silane's remaining ligands. So these numbers don't say whether a real film grows. No barrier in a layer has been checked against a measurement.", "Forty cases on layers were searched again, from another seed and with twice the effort. In r²SCAN+rVV10, 76 bound states moved by 0.06 eV on average (5% of the binding), and three were lower by 0.2 to 0.9 eV. 126 reactions' tops moved by 0.15 eV (13% of their mean distance from the gas's level): 12 were lower by 0.2 to 1.3 eV, and 14 higher by 0.2 to 1.0. So the fastest rate at 250 °C moved over a hundredfold on 17 of 75 faces. Both searches share their potentials and their rules for sites, and can miss the same path.", "Outside the rates, energies are electronic ones, extrapolated to no smearing, with no zero-point, thermal or entropy terms and no spin–orbit coupling. They hold for this slab and coverage, and the slab's size wasn't varied for this case.", "These are calculated steps on ideal slabs, and no forecast of whether or where a film grows, even where the methods agree. A rule that we built on such steps called 22 of 50 published cases of selective deposition rightly (44%), where always saying “no selectivity” gets 25.", "The Al₂O₃ slab isn't in its lowest form. The values here count from the slab as it was prepared, unless they say otherwise."], "doubts": ["This is one patch of 1.1 nm² of one glass, whose sites differ from each other and from other patches'."], "on_the_full_layer": {"the_layer_alone": {"room_above_the_roomiest_site_Å": 6.0, "gap_eV": {"r²SCAN+rVV10": 3.66, "HSE06-D3(BJ)": 4.87}, "band_edges_from_the_vacuum_eV": {"r²SCAN+rVV10": {"highest_filled": -5.7, "lowest_empty": -2.05}, "HSE06-D3(BJ)": {"highest_filled": -6.53, "lowest_empty": -1.66}}, "dipole_e_Å": 0.42}, "binding": {"value": {"quantity": "adsorption energy of the whole precursor, which is negative where it binds", "eV": {"r²SCAN+rVV10": -1.77, "HSE06-D3(BJ)": -1.91, "optB88-vdW": -1.74, "rev-vdW-DF2": -1.48, "ωB97M-V": -1.83}, "agreement": "The slab's 5 methods with dispersion agree on the sign, and span 0.43 eV, or 24% of r²SCAN+rVV10's value."}, "held_by": "bonding of its Mo to the face's O, bonding of its O to the face's Al and hydrogen bonding of its Cl to the face's H", "shortest_distances_Å": {"its Cl to the face's H": 2.4, "its O to the face's Al": 2.35, "its Mo to the face's O": 2.11}, "height_of_its_Mo_above_the_undisturbed_layer's_highest_heavy_atom_Å": -2.6, "bader_charge_of_the_bound_molecule_e": -0.2}, "reactions": [{"sort": "exchange of its Cl with the face's O–H", "equation": "O–H* + MoO₂Cl₂ → O–MoO₂Cl* + HCl", "outcome": "DFT converged a saddle, which in the learned potential leads from the whole precursor to the products. On the way in between the inhibitors, the potential found no hump that lay above both its own top of the reaction and a level 1.1 eV under the gas.", "values": [{"quantity": "energy of the saddle, from the layer and the gas apart", "eV": {"r²SCAN+rVV10": -0.94, "HSE06-D3(BJ)": -1.06, "optB88-vdW": -0.94, "rev-vdW-DF2": -0.75, "ωB97M-V": -0.82}, "agreement": "The slab's 5 methods with dispersion agree on the sign, and span 0.31 eV, or 33% of r²SCAN+rVV10's value."}, {"quantity": "barrier, from the bound precursor to the saddle", "eV": {"r²SCAN+rVV10": 0.83, "HSE06-D3(BJ)": 0.85, "optB88-vdW": 0.8, "rev-vdW-DF2": 0.73, "ωB97M-V": 1.01}, "agreement": "The slab's 5 methods with dispersion span 0.28 eV, or 34% of r²SCAN+rVV10's value."}, {"quantity": "reaction energy with its last product in the gas, from the layer and the gas apart", "eV": {"r²SCAN+rVV10": -1.09, "HSE06-D3(BJ)": -1.24, "optB88-vdW": -1.06, "rev-vdW-DF2": -0.92, "ωB97M-V": -1.12}, "agreement": "The slab's 5 methods with dispersion agree on the sign, and span 0.32 eV, or 29% of r²SCAN+rVV10's value."}], "states": [{"state": "the reaction's top", "energy_eV": -0.94, "lengths_Å": {"H107–Cl126": 1.49, "Mo123–O106": 1.9, "O106–H107": 1.27, "Mo123–Cl126": 3.04}, "height_of_its_Mo_above_the_undisturbed_layer's_highest_heavy_atom_Å": -2.5, "bonded_neighbours_Å": {"O106": "Al75 1.82, Mo123 1.90", "H107": "Cl126 1.49", "Mo123": "O125 1.68, O124 1.69, O106 1.90, Cl127 2.28", "Cl126": "H107 1.49"}, "bader_charges_e": {"O106": -1.29, "H107": 0.52, "Mo123": 2.58, "Cl126": -0.61}, "gap_eV": {"r²SCAN+rVV10": 2.77, "HSE06-D3(BJ)": 3.95}, "dipole_e_Å": -0.03}, {"state": "the surface without what leaves", "energy_eV": -1.09, "lengths_Å": {"Mo123–O106": 1.79}, "height_of_its_Mo_above_the_undisturbed_layer's_highest_heavy_atom_Å": -2.4, "other_changes_among_the_surface's_own_bonds": "O69–H108 formed, and O79–H108 parted", "bonded_neighbours_Å": {"O106": "Mo123 1.79, Al75 1.84", "Mo123": "O125 1.70, O124 1.71, O106 1.79, Cl127 2.27"}, "bader_charges_e": {"O106": -1.19, "Mo123": 2.6}, "gap_eV": {"r²SCAN+rVV10": 3.03, "HSE06-D3(BJ)": 4.18}, "dipole_e_Å": 0.28}], "positions_Å": {"the reaction's top": "Al75 9.14 2.50 15.72; O106 10.26 2.52 17.15; H107 10.21 3.08 18.29; Mo123 11.80 1.48 17.55; O124 12.12 0.80 16.04; O125 11.35 0.19 18.54; Cl126 10.72 3.38 19.66; Cl127 13.80 2.35 18.19"}, "notes_on_the_results": {"doubts": ["In DFT its products didn't keep the equation's bonds while they lay together on the surface, so only their energy apart is given."]}}, {"sort": "an attack at the N that anchors the whole inhibitor, which it carries off", "equation": "[C₅H₅N]* + MoO₂Cl₂ → [C₅H₅N]·MoO₂Cl₂", "outcome": "DFT converged a saddle, which in the learned potential leads from the whole precursor to the products. On the way in between the inhibitors, the potential found no hump that lay above both its own top of the reaction and a level 1.1 eV under the gas.", "values": [{"quantity": "energy of the saddle, from the layer and the gas apart", "eV": {"r²SCAN+rVV10": -0.07, "HSE06-D3(BJ)": -0.21, "optB88-vdW": -0.13, "rev-vdW-DF2": 0.08, "ωB97M-V": -0.06}, "agreement": "The slab's 5 methods with dispersion disagree on the sign, and span 0.29 eV, about a value near zero."}, {"quantity": "barrier, from the bound precursor to the saddle", "eV": {"r²SCAN+rVV10": 1.7, "HSE06-D3(BJ)": 1.7, "optB88-vdW": 1.61, "rev-vdW-DF2": 1.56, "ωB97M-V": 1.77}, "agreement": "The slab's 5 methods with dispersion span 0.21 eV, or 12% of r²SCAN+rVV10's value."}, {"quantity": "reaction energy with all the products on the surface, from the layer and the gas apart", "eV": {"r²SCAN+rVV10": -0.55, "HSE06-D3(BJ)": -0.73, "optB88-vdW": -0.6, "rev-vdW-DF2": -0.4, "ωB97M-V": -0.51}, "agreement": "The slab's 5 methods with dispersion agree on the sign, and span 0.33 eV, or 60% of r²SCAN+rVV10's value."}, {"quantity": "reaction energy with its last product in the gas, from the layer and the gas apart", "eV": {"r²SCAN+rVV10": 0.57, "HSE06-D3(BJ)": 0.61, "optB88-vdW": 0.66, "rev-vdW-DF2": 0.56, "ωB97M-V": 0.64}, "agreement": "The slab's 5 methods with dispersion agree on the sign, and span 0.10 eV, or 18% of r²SCAN+rVV10's value."}], "states": [{"state": "the reaction's top", "energy_eV": -0.07, "lengths_Å": {"Mo123–N115": 2.8, "N115–Al89": 2.6}, "height_of_its_Mo_above_the_undisturbed_layer's_highest_heavy_atom_Å": -1.7, "bonded_neighbours_Å": {"Al89": "O90 1.82, O81 1.85, O71 1.87, O78 1.94, O56 1.98", "N115": "C114 1.34, C116 1.34", "Mo123": "O124 1.68, O125 1.69, Cl126 2.25, Cl127 2.27"}, "bader_charges_e": {"Al89": 2.6, "N115": -1.36, "Mo123": 2.49}, "gap_eV": {"r²SCAN+rVV10": 1.66, "HSE06-D3(BJ)": 2.78}, "dipole_e_Å": 0.17}, {"state": "the products on the surface", "energy_eV": -0.55, "lengths_Å": {"Mo123–N115": 2.28, "N115–Al89": 3.66}, "height_of_its_Mo_above_the_undisturbed_layer's_highest_heavy_atom_Å": -1.7, "bonded_neighbours_Å": {"Al89": "O90 1.82, O81 1.84, O71 1.86, O56 1.88, O78 1.92", "N115": "C114 1.34, C116 1.34, Mo123 2.28", "Mo123": "O124 1.69, O125 1.70, N115 2.28, Cl126 2.30, Cl127 2.31"}, "bader_charges_e": {"Al89": 2.59, "N115": -1.35, "Mo123": 2.52}, "gap_eV": {"r²SCAN+rVV10": 1.99, "HSE06-D3(BJ)": 3.16}, "dipole_e_Å": -0.14}, {"state": "the surface without what leaves", "energy_eV": 0.57, "bonded_neighbours_Å": {"Al89": "O90 1.82, O81 1.85, O71 1.85, O56 1.88, O78 1.93"}, "bader_charges_e": {"Al89": 2.59}, "gap_eV": {"r²SCAN+rVV10": 4.58, "HSE06-D3(BJ)": 5.68}, "dipole_e_Å": -0.24}]}], "rates": {"celsius": [250, 400, 550], "gas_pressure_Pa": 10, "log10_collisions_with_a_site_per_second": [4.2, 4.2, 4.1], "the_whole_molecule": {"vibrations": "estimated", "entropy_of_adsorption_J_per_mol_K_at_400_C_and_1_bar": -179, "desorption": {"log10_prefactor_per_second_at_400_C": 17.3, "arrhenius_activation_energy_eV_at_400_C": {"r²SCAN+rVV10": 1.63, "rev-vdW-DF2": 1.33, "optB88-vdW": 1.59, "HSE06-D3(BJ)": 1.76, "ωB97M-V": 1.68}, "log10_rate_constant_per_second": {"r²SCAN+rVV10": [1.6, 5.1, 7.3], "rev-vdW-DF2": [4.4, 7.3, 9.1], "optB88-vdW": [1.9, 5.4, 7.5], "HSE06-D3(BJ)": [0.3, 4.1, 6.5], "ωB97M-V": [1.0, 4.7, 7.0], "spread": [4.1, 3.2, 2.6]}}, "log10_share_of_sites_taken_if_it_did_not_react": {"r²SCAN+rVV10": [0.0, -1.0, -3.2], "rev-vdW-DF2": [-0.4, -3.1, -5.0], "optB88-vdW": [0.0, -1.3, -3.4], "HSE06-D3(BJ)": [0.0, -0.3, -2.4], "ωB97M-V": [0.0, -0.6, -2.8], "spread": [0.4, 2.8, 2.6]}}, "reactions": [{"equation": "O–H* + MoO₂Cl₂ → O–MoO₂Cl* + HCl", "vibrations": "estimated", "over_its_transition_state_from_the_bound_molecule": {"log10_prefactor_per_second_at_400_C": 13.2, "arrhenius_activation_energy_eV_at_400_C": {"r²SCAN+rVV10": 0.83, "rev-vdW-DF2": 0.73, "optB88-vdW": 0.8, "HSE06-D3(BJ)": 0.85, "ωB97M-V": 1.01}, "log10_rate_constant_per_second": {"r²SCAN+rVV10": [5.2, 7.0, 8.1], "rev-vdW-DF2": [6.2, 7.7, 8.7], "optB88-vdW": [5.5, 7.2, 8.3], "HSE06-D3(BJ)": [5.0, 6.8, 8.0], "ωB97M-V": [3.5, 5.7, 7.0], "spread": [2.7, 2.0, 1.7]}}, "log10_chance_that_a_colliding_molecule_reacts_before_it_leaves": {"r²SCAN+rVV10": [0.0, 0.0, -0.1], "rev-vdW-DF2": [0.0, -0.1, -0.5], "optB88-vdW": [0.0, 0.0, -0.1], "HSE06-D3(BJ)": [0.0, 0.0, 0.0], "ωB97M-V": [0.0, 0.0, -0.3], "spread": [0.0, 0.1, 0.5]}, "log10_rate_per_site_per_second_if_it_were_the_only_reaction": {"r²SCAN+rVV10": [4.2, 4.2, 4.1], "rev-vdW-DF2": [4.2, 4.0, 3.6], "optB88-vdW": [4.2, 4.2, 4.0], "HSE06-D3(BJ)": [4.2, 4.2, 4.1], "ωB97M-V": [3.4, 4.1, 3.9], "spread": [0.8, 0.2, 0.5]}}, {"equation": "[C₅H₅N]* + MoO₂Cl₂ → [C₅H₅N]·MoO₂Cl₂, where the inhibitor's group is in square brackets", "vibrations": "estimated", "over_its_transition_state_from_the_bound_molecule": {"log10_prefactor_per_second_at_400_C": 13.2, "log10_rate_constant_per_second": {"r²SCAN+rVV10": [-3.7, 0.1, 2.5], "rev-vdW-DF2": [-2.4, 1.1, 3.3], "optB88-vdW": [-2.8, 0.8, 3.0], "HSE06-D3(BJ)": [-3.7, 0.1, 2.5], "ωB97M-V": [-4.3, -0.4, 2.1], "spread": [1.9, 1.5, 1.2]}}, "log10_rate_per_site_per_second_if_it_were_the_only_reaction": {"r²SCAN+rVV10": [-3.8, -1.0, -0.7], "rev-vdW-DF2": [-2.8, -2.1, -1.7], "optB88-vdW": [-3.5, -0.6, -0.4], "HSE06-D3(BJ)": [-4.7, -0.3, 0.1], "ωB97M-V": [-4.6, -1.1, -0.8], "spread": [1.9, 1.8, 1.8]}}]}}, "run_times": ["annealing of the layer with the learned potential PET-MAD and D3(BJ) (122 atoms): 317 s on 16 vCPUs (AMD EPYC).", "search for the precursor's poses on the layer with the learned potential PET-MAD and D3(BJ) (127 atoms): 863 s on 16 vCPUs (AMD EPYC).", "search for the precursor's reaction in the layer with the learned potential PET-MAD and D3(BJ), 2 runs (127 atoms): 3,302 to 3,316 s each on 16 vCPUs (AMD EPYC).", "r²SCAN+rVV10 relaxation of a molecule in the DFT code, with the learned potential PET-MAD choosing the steps, 3 runs (2 to 16 atoms): 15 to 76 s each on 8 vCPUs (AMD EPYC).", "r²SCAN+rVV10 single point of a molecule in the DFT code, with a search for lower electronic states, 3 runs (2 to 16 atoms): 16 to 115 s each on 8 vCPUs (AMD EPYC).", "r²SCAN+rVV10 relaxation, with the learned potential PET-MAD choosing the steps, 8 runs (111 to 127 atoms): 25 to 168 s each on 16 vCPUs (AMD EPYC).", "anneals by molecular dynamics, and relaxations with a learned potential, and not DFT, 3 runs (127 atoms): 76 to 118 s each on one shared H100.", "r²SCAN+rVV10 single point, with a search for lower electronic states, 8 runs (111 to 127 atoms): 52 to 158 s each on 16 vCPUs (AMD EPYC).", "r²SCAN+rVV10 search for a saddle in the DFT code, with the learned potential PET-MAD choosing the steps, 2 runs (127 atoms): 94 to 100 s each on 16 vCPUs (AMD EPYC).", "rev-vdW-DF2 single point, with a search for lower electronic states (122 atoms): 67 s on 16 vCPUs (AMD EPYC).", "optB88-vdW single point, with a search for lower electronic states (122 atoms): 56 s on 16 vCPUs (AMD EPYC).", "HSE06-D3(BJ) single point, with a search for lower electronic states (122 atoms): 16 s on one H200.", "ωB97M-V single point, with a search for lower electronic states (122 atoms): 20 s on one H200.", "rev-vdW-DF2 single point of a molecule in the DFT code, with a search for lower electronic states, 3 runs (2 to 16 atoms): 15 to 50 s each on 8 vCPUs (AMD EPYC).", "optB88-vdW single point of a molecule in the DFT code, with a search for lower electronic states, 3 runs (2 to 16 atoms): 11 to 54 s each on 8 vCPUs (AMD EPYC).", "HSE06-D3(BJ) single point of a molecule in the DFT code, with a search for lower electronic states, 2 runs (2 to 5 atoms): 14 to 23 s each on 8 vCPUs (AMD EPYC).", "ωB97M-V single point of a molecule in the DFT code, with a search for lower electronic states, 2 runs (2 to 5 atoms): 35 to 38 s each on 8 vCPUs (AMD EPYC).", "HSE06-D3(BJ) single point of a molecule in the DFT code, with a search for lower electronic states (16 atoms): 12 s on one H200.", "ωB97M-V single point of a molecule in the DFT code, with a search for lower electronic states (16 atoms): 18 s on one H200.", "rev-vdW-DF2 single points on 7 structures in the DFT code, with a search for lower electronic states (127 atoms): 348 s on 16 vCPUs (AMD EPYC).", "optB88-vdW single points on 7 structures in the DFT code, with a search for lower electronic states (127 atoms): 343 s on 16 vCPUs (AMD EPYC).", "HSE06-D3(BJ) single points on 7 structures in the DFT code, with a search for lower electronic states (127 atoms): 123 s on one H200.", "ωB97M-V single points on 7 structures in the DFT code, with a search for lower electronic states (127 atoms): 174 s on one H200."]}